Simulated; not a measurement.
{"formula": "ZrSnO4", "space_group": "C2/c", "property": "large polarons", "method": {"name": "r²SCAN, by Fröhlich's model and Feynman's solution of it, from the band masses, the Born charges and the vibrations at Γ", "program": "dft", "known_error": "In our tests on six simple semiconductors and halides, the electrons' coupling lay within 20% of the value that follows from measurements in five (listed by Devreese, arXiv:cond-mat/0004497) and was half of it in CuCl (whose measured phonon we took from memory), and holes, edges of d or f bands and compounds of Pb, Bi or Po weren't tested."}, "notes": ["Spin–orbit coupling is left out. Where an edge is made of the levels of Sn, other than s levels, it can change that carrier's mass severalfold, and the other values change with the mass.", "Masses are in electron masses, at the polar phonons' energy from each band edge, and α is the Fröhlich coupling. The model leaves out short-range forces, which can trap a carrier whatever its α.", "Here k is in the reciprocal vectors of the cell that is given.", "The remaining notes are on the crystal's structure and ground state.", "The gap in r²SCAN is typically 20 to 30% too narrow, by our tests."], "caution": "Some of these results are doubtful; see the notes after them.", "values": {"electron_frohlich_coupling": 1.88, "electron_polaron_binding_meV": 136, "electron_polaron_mass_m_e": 1.1, "hole_frohlich_coupling": 4.09, "hole_polaron_binding_meV": 305, "hole_polaron_mass_m_e": 9.0, "mean_longitudinal_polar_phonon_meV": 70}, "structure": {"cell": {"a": 6.844, "b": 10.61, "c": 5.061, "beta": 131.5}, "sites": [["Zr", "4e", 0, 0.1366, 0.25], ["Sn", "4e", 0, 0.5978, 0.25], ["O", "8f", 0.1783, 0.2851, 0.6601], ["O", "8f", 0.2432, 0.031, 0.7441]], "relaxed_in": "r²SCAN", "starting_structure": "a calculated one from the Alexandria database"}, "ground_state": {"method": "r²SCAN", "program": "dft", "energy_above_hull_meV_per_atom": 67, "magnetic_order": "none"}, "notes_on_the_results": {"notes": ["ε∞ is 4.70 and ε₀ is 21.5, and 1/ε∞ − 1/ε₀, as a mean over directions, is 0.166. The longitudinal polar modes that screen most lie between 38 and 89 meV.", "Electrons, at Γ: the conductivity mass is 0.74, and α uses ⟨√m⟩² = 0.65. Summed over the polar modes, α is 1.88, and with a mean phonon of 71 meV the length √(ħ/2mω) is 9.1 Å. The polaron is bound by 136 meV, and its mass is 1.1. With the band's anisotropy, the coupling adds to the polaron's mass, to first order, as α = 2.07 would in a round band. By direction and band, the masses run from about 0.40 to 1.6 or more, so one mass stands for them only roughly.", "Holes, at a point near k = (0, 1, 0.07): the conductivity mass is 3.1, and α uses ⟨√m⟩² = 3.0. Summed over the polar modes, α is 4.09, and with a mean phonon of 70 meV the length √(ħ/2mω) is 4.2 Å. The polaron is bound by 305 meV, and its mass is 9.0. By direction and band, the masses run from about 1.7 to 6.9 or more, so one mass stands for them only roughly. So heavy a carrier, with so short a length, may really be a small polaron, which this model doesn't describe.", "Each band within 0.12 eV of an edge is calculated out to 0.4 Å⁻¹ from it, and interpolated smoothly between the calculated directions. The conductivity mass is from the carriers' mean squared speed in those bands, by Boltzmann's weights. Their kT is set to two fifths of the phonons' energy, so that a parabolic band's current would be carried at that energy.", "For the coupling and the range of masses, a band is taken as a parabola in each direction, which understates α and the polaron's mass where it flattens further out. Where it doesn't reach the phonons' energy, the parabola is fitted where it comes nearest to that, and is rough. In the coupling, a split-off band counts by its Boltzmann factor at 300 K, or is left out if it's over 0.04 eV away and flat in some direction. A polaron's mass is the conductivity mass times the factor that Feynman's whole solution gives for the ellipsoid that best fits its band.", "The remaining notes are on the crystal's structure and ground state.", "Another structure of this formula, one from Alexandria in space group Cmmm, lies 26 meV per atom below the crystal."]}, "run_times": {"this_property": ["r²SCAN DFPT Γ-point phonons, permittivity and Born charges with their ground state (12 atoms, 75 k-points, further k-points of its own for the field's response): 21 s on 16 vCPUs (AMD EPYC).", "r²SCAN single point with band energies, 5 runs (12 atoms, 75 k-points): from 6 s (bands at 9 k-points) to 14 s (bands at 105 k-points) on 4 vCPUs (AMD EPYC), summing to 39 s.", "r²SCAN single point with band energies (12 atoms, 75 k-points, bands at 197 k-points): 8 s on 16 vCPUs (AMD EPYC).", "Together these used 10 vCPU-minutes."]}}